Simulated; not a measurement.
{"formula": "C6H21BN3P", "space_group": "Cc", "property": "band gap", "method": {"name": "HSE06, without phonons or spin–orbit coupling, but for the values that name the coupling", "program": "dft", "known_error": "In our tests on crystals of molecules or rare-gas atoms, HSE06's gap was 2 to 4.6 eV narrower than our G₀W₀'s and 3.8 narrower than one measured band gap, though 0.3 above one edge of absorption."}, "notes": ["HSE06's band edges were sought on its k-mesh, at points where the ground state's bands lie at or near their edges, and where its own levels pointed to a narrower gap. So a place that symmetry doesn't fix is usually taken from those bands, and is only rough.", "Coordinates of k are in the reciprocal axes of the conventional cell."], "structure": {"cell": {"a": 12.834, "b": 10.785, "c": 7.547, "beta": 98.08}, "sites": [["C", "4a", 0, 0.038, 0], ["C", "4a", 0.0618, 0.276, 0.7391], ["C", "4a", 0.0674, 0.4247, 0.9833], ["C", "4a", 0.2232, 0.1138, 0.3701], ["C", "4a", 0.3025, 0.2034, 0.124], ["C", "4a", 0.3126, 0.4544, 0.4127], ["H", "4a", -0.0002, 0.0529, 0.4358], ["H", "4a", 0.0348, 0.1836, 0.6966], ["H", "4a", 0.035, 0.504, 0.9027], ["H", "4a", 0.0324, 0.3417, 0.633], ["H", "4a", 0.0485, 0.4357, 0.1186], ["H", "4a", 0.0744, 0.0842, 0.9904], ["H", "4a", 0.1528, 0.4248, 0.989], ["H", "4a", 0.1479, 0.277, 0.7559], ["H", "4a", 0.1486, 0.1623, 0.3281], ["H", "4a", 0.2185, 0.0216, 0.308], ["H", "4a", 0.2228, 0.2342, 0.0712], ["H", "4a", 0.2337, 0.1025, 0.5148], ["H", "4a", 0.2478, 0.4032, 0.3371], ["H", "4a", 0.2954, 0.4671, 0.55], ["H", "4a", 0.3189, 0.1179, 0.0545], ["H", "4a", 0.3168, 0.2572, 0.7283], ["H", "4a", 0.3175, 0.454, 0.8525], ["H", "4a", 0.3577, 0.2742, 0.0936], ["H", "4a", 0.3842, 0.0894, 0.7222], ["H", "4a", 0.474, 0.2404, 0.7883], ["H", "4a", 0.4931, 0.4766, 0.6419], ["B", "4a", 0.3945, 0.1999, 0.7008], ["P", "4a", 0.4097, 0.2369, 0.4592], ["N", "4a", 0.0269, 0.3065, 0.9098], ["N", "4a", 0.31, 0.184, 0.3163], ["N", "4a", 0.4121, 0.3896, 0.4089]], "relaxed_in": "r²SCAN+rVV10", "starting_structure": "a measured one from the Crystallography Open Database"}, "values": {"band_gap_eV": 6.17, "gap_type": "indirect", "valence_top_at": "near k = (0, 0.67, 0)", "conduction_bottom_at": "Γ", "least_direct_gap_eV": 6.22, "least_direct_gap_at": "Γ", "band_gap_with_spin_orbit_eV": 6.17}, "ground_state": {"method": "r²SCAN+rVV10", "program": "dft", "energy_above_hull_meV_per_atom": 189, "band_gap_eV": 5.1, "magnetic_order": "none"}, "notes_on_the_results": {"notes": ["Spin–orbit coupling doesn't change the gap in r²SCAN on this structure, and so is taken not to change HSE06's.", "The remaining notes are on the crystal's structure and ground state.", "Its volume ends 7% smaller than in the measured structure from which it began. The calculation leaves out thermal and zero-point expansion."]}, "run_times": {"this_property": ["HSE06 single point with band energies (64 atoms, 12 k-points, bands at 5 k-points): 57 s on 16 vCPUs (Intel Xeon).", "r²SCAN single point, 2 runs (64 atoms): 7 s (24 k-points) and 34 s (80 k-points) on 16 vCPUs.", "r²SCAN single point with band energies, 2 runs (64 atoms, 24 k-points): 22 s (bands at 64 k-points) and 23 s (bands at 24 k-points) on 16 vCPUs.", "r²SCAN+SOC single point with band energies (64 atoms, 24 k-points, with a search for the band edges over many further k-points): 2.3 min on 16 vCPUs (Intel Xeon).", "Together these used 74 vCPU-minutes.", "Of these, the runs added for a study of the band edges with spin–orbit coupling (methods run: r²SCAN, r²SCAN+SOC) used 59 vCPU-minutes.", "A calculation may also rest on runs that weren't added for it."]}}